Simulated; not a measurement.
{"formula": "Cs3YTh2S6", "space_group": "C2/m", "property": "electric field gradients and quadrupole couplings", "method": {"name": "r²SCAN+rVV10", "program": "dft", "known_error": "In our tests on 74 crystals, 83 quadrupole couplings of various elements lay typically 10% from the measured ones, and within 25% four times in five, though small ones can be far off."}, "notes": ["The gradients are for atoms at rest. Vzz is the tensor's principal value of largest size. A coupling is the size of eQVzz/h, for the isotope's tabulated quadrupole moment Q (Stone, IAEA, INDC(NDS)-0833, 2021). A site's number counts its element's sites in the structure's order.", "Spin–orbit coupling is left out, which can move the gradients at and beside Th. In our tests it moved some heavy elements' by next to nothing, and Bi's in Bi₂Se₃ by over half.", "We haven't compared a gradient at Th with measurement, so the known error doesn't cover it."], "caution": "Some of these results are doubtful; see the notes after them.", "structure": {"cell": {"a": 7.117, "b": 12.329, "c": 8.42, "beta": 106.35}, "sites": [["Cs", "2a", 0, 0, 0], ["Cs", "4g", 0, 0.3328, 0], ["Y", "2d", 0, 0.5, 0.5], ["Th", "4h", 0, 0.1666, 0.5], ["S", "4i", 0.234, 0, 0.6897], ["S", "8j", 0.2274, 0.3354, 0.6893]], "relaxed_in": "r²SCAN+rVV10", "starting_structure": "a calculated one from the Alexandria database"}, "values": {"sites": {"Cs1": {"Vzz_1e21_V_per_m2": -15.5, "asymmetry": 0.01, "isotope": "133Cs", "quadrupole_coupling_size_MHz": 1.28, "highest_NQR_line_MHz": 0.275}, "Cs2": {"Vzz_1e21_V_per_m2": -15.5, "asymmetry": 0.0, "isotope": "133Cs", "quadrupole_coupling_size_MHz": 1.28, "highest_NQR_line_MHz": 0.275}, "Y": {"Vzz_1e21_V_per_m2": 1.29, "asymmetry": 0.04}, "Th": {"Vzz_1e21_V_per_m2": 11.8, "asymmetry": 0.01, "isotope": "229Th", "quadrupole_coupling_size_MHz": 887, "highest_NQR_line_MHz": 266}, "S1": {"Vzz_1e21_V_per_m2": 1.07, "asymmetry": 0.01, "Vzz_axis": "towards a neighbouring Y", "isotope": "33S", "quadrupole_coupling_size_MHz": 1.79, "highest_NQR_line_MHz": 0.895}, "S2": {"Vzz_1e21_V_per_m2": 1.06, "asymmetry": 0.02, "Vzz_axis": "towards a neighbouring Y", "isotope": "33S", "quadrupole_coupling_size_MHz": 1.78, "highest_NQR_line_MHz": 0.888}}}, "ground_state": {"method": "r²SCAN+rVV10", "program": "dft", "energy_above_hull_meV_per_atom": 42, "magnetic_order": "none"}, "notes_on_the_results": {"notes": ["By Löwdin's projections, S1's p orbital along the axis of Vzz holds 1.57 electrons, and the two across it 1.55 each on average; S2's p orbital along the axis of Vzz holds 1.57 electrons, and the two across it 1.55 each on average. These counts move charge from anions to cations, so they compare only between sites with like neighbours, and to about 0.03 electron. In our tests an imbalance of under 0.2 electron followed the gradient poorly.", "At Cs1, Cs2, Y and Th, a coarser mesh of k-points may change the gradient by up to a quarter, or by 0.04 × 10²¹ V/m² where it is small."]}, "run_times": {"this_property": ["r²SCAN+rVV10 single point with electric field gradients, 2 runs (12 atoms): 20 s (240 k-points) and 59 s (567 k-points) on 16 vCPUs (Intel Xeon).", "r²SCAN+rVV10 single point (12 atoms, 240 k-points): 31 s on 16 vCPUs (Intel Xeon).", "Together these used 29 vCPU-minutes."]}}